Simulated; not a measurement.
{"formula": "GeSiO4", "space_group": "P3_121", "property": "electric field gradients and quadrupole couplings", "method": {"name": "r²SCAN", "program": "dft", "known_error": "In our tests on 74 crystals, 83 quadrupole couplings of various elements lay typically 10% from the measured ones, and within 25% four times in five, though small ones can be far off."}, "notes": ["The gradients are for atoms at rest. Vzz is the tensor's principal value of largest size. A coupling is the size of eQVzz/h, for the isotope's tabulated quadrupole moment Q (Stone, IAEA, INDC(NDS)-0833, 2021). A site's number counts its element's sites in the structure's order.", "The remaining notes are on the crystal's structure and ground state.", "The gap in r²SCAN is typically 20 to 30% too narrow, by our tests."], "caution": "Some of these results are doubtful; see the notes after them.", "values": {"sites": {"Ge": {"Vzz_1e21_V_per_m2": 2.2, "asymmetry": 0.54, "isotope": "73Ge", "quadrupole_coupling_size_MHz": 10.4, "highest_NQR_line_MHz": 1.69}, "Si": {"Vzz_1e21_V_per_m2": 0.46, "asymmetry": 0.94}, "O1": {"Vzz_1e21_V_per_m2": 11.2, "asymmetry": 0.36, "Vzz_axis": "at 30° to its shortest bond (to Si)", "isotope": "17O", "quadrupole_coupling_size_MHz": 6.95, "highest_NQR_line_MHz": 2.03}, "O2": {"Vzz_1e21_V_per_m2": 11.0, "asymmetry": 0.33, "Vzz_axis": "at 30° to its shortest bond (to Si)", "isotope": "17O", "quadrupole_coupling_size_MHz": 6.83, "highest_NQR_line_MHz": 2.01}}}, "structure": {"cell": {"a": 4.95, "c": 11.063}, "sites": [["Ge", "3a", 0.4577, 0, "1/3"], ["Si", "3b", 0.4588, 0, "5/6"], ["O", "6c", 0.1063, 0.7015, 0.2791], ["O", "6c", 0.1254, 0.7195, 0.7867]], "relaxed_in": "r²SCAN", "starting_structure": "an ordered model of a disordered alloy, made by putting other elements into a structure from the Materials Project or the Crystallography Open Database and relaxing it with the learned potential PET-OMat"}, "ground_state": {"method": "r²SCAN", "program": "dft", "energy_above_hull_meV_per_atom": 41, "magnetic_order": "none"}, "notes_on_the_results": {"notes": ["By Löwdin's projections, O1's p orbital along the axis of Vzz holds 1.53 electrons, and the two across it 1.81 each on average; O2's p orbital along the axis of Vzz holds 1.54 electrons, and the two across it 1.81 each on average. These counts move charge from anions to cations, so they compare only between sites with like neighbours, and to about 0.03 electron. In our tests such counts followed large changes of a gradient, but not always those of about 10%.", "Where the asymmetry is near 1, Vzz's sign and axis say little."]}, "run_times": {"this_property": ["r²SCAN single point with electric field gradients (18 atoms, 243 k-points): 17 s on 4 vCPUs (AMD EPYC).", "r²SCAN single point (18 atoms, 243 k-points): 23 s on 4 vCPUs (AMD EPYC).", "Together these used 2.7 vCPU-minutes."]}}